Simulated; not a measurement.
{"formula": "GaAlAs2", "space_group": "P-4m2", "property": "point defect", "of": {"defect": "Ga vacancy"}, "method": {"name": "HSE06 supercell at one k-point, with the atoms relaxed from where r²SCAN left them after a search in PBEsol, and corrected for its size, with r²SCAN's changes of energy in a larger supercell of 96 atoms", "program": "VASP 6.6.1, with our DFT code for the band gap and the permittivities, and pydefect 0.10.1 for the correction", "known_error": "This sort of defect wasn't checked systematically, but donors' levels deeper than 0.1 eV were 0.3 eV from measured ones on average, and anion vacancies' 0.5 eV; those tests had no larger supercell and no relaxation in the hybrid."}, "notes": ["Charges from +1 to −3 were calculated, in a supercell of 48 atoms whose images lie 10.6 Å apart. There, at one mean-value k-point, away from Γ, VASP relaxed 25 defect structures with PBEsol, and then, with r²SCAN, the best at each charge that the defect held. A relaxation stops, often at its first step in the second functional, once it is predicted to gain under 4 meV more in the first or 8 meV in the second, and that gain is counted. One that runs out of steps may have up to 50 meV left. The size correction (after Kumagai and Oba) uses a static permittivity of 11.7 to 11.8 by axis.", "At a charge of −1 or above, the vacancy's holes can bond the anions around it in many ways. So further starting structures brought those anions together, or moved one towards the empty site. The most promising new structures, if any, were also relaxed in r²SCAN, and count where it finds them clearly lower. A still lower one isn't ruled out.", "The remaining notes are on the crystal's structure and ground state.", "The gap in r²SCAN is typically 20 to 30% too narrow, by our tests."], "caution": "Some of these results are doubtful; see the notes after them.", "structure": {"cell": {"a": 4.013, "c": 5.668}, "sites": [["Ga", "1a", 0, 0, 0], ["Al", "1c", 0.5, 0.5, 0.5], ["As", "2g", 0, 0.5, 0.2507]], "relaxed_in": "r²SCAN", "starting_structure": "an ordered model of a disordered alloy, made by putting other elements into a structure from the Materials Project or the Crystallography Open Database and relaxing it with the learned potential PET-OMat"}, "values": {"host_band_gap_eV": 1.84, "stable_charges": [1, -1, -2, -3], "further_charges_may_be_stable": true, "transition_levels": [{"charges": "+1/-1", "above_valence_band_eV": 0.69, "below_conduction_band_eV": 1.16}, {"charges": "-1/-2", "above_valence_band_eV": 0.81, "below_conduction_band_eV": 1.03}, {"charges": "-2/-3", "above_valence_band_eV": 1.19, "below_conduction_band_eV": 0.66}], "capture_of_a_carrier": {"charge_before": -1, "captures": "electron", "zero_phonon_line_eV": 1.03, "relaxation_energy_eV": 0.2, "mean_phonon_energy_meV": 26, "huang_rhys_factor": null, "classical_barrier_to_nonradiative_capture_eV": null, "emission_peak_if_radiative_eV": 0.83, "emission_width_at_300_K_eV": 0.25}}, "ground_state": {"method": "r²SCAN", "program": "our DFT code", "energy_above_hull_meV_per_atom": 4, "magnetic_order": "none"}, "notes_on_the_results": {"notes": ["VASP then relaxed the perfect cell and five of the defect's structures in HSE06, on the same lattice. The perfect cell's atoms hardly moved. The valence-band top is the perfect cell's highest level, moved by r²SCAN's step from its k-point to the true top, and the gap of 1.8 eV is HSE06's by our DFT code.", "A hybrid can put a charge's structures and spins in another order than r²SCAN does, and tends to favour bonds between anions. So any other one that r²SCAN had relaxed was to be repeated too, if by r²SCAN's differences of energy it would come within 0.5 eV of being stable in HSE06, or within 0.8 eV where it has more such bonds than r²SCAN's choice. That added two relaxations, at a charge of 0 and −1, but none of them changes the stable states. These states were compared only in the first supercell.", "With r²SCAN, VASP also relaxed the states that are stable or nearly so in a larger supercell, of 96 atoms whose images lie 13.9 Å apart, and corrected them likewise. That changed their energies by −0.06 eV at +1, 0.00 eV at 0, +0.07 eV at −1, +0.02 eV at −2 and −0.09 eV at −3. HSE06 wasn't run in that cell, and its energies at those charges are given the same changes. A still larger cell might move a level by up to as much again, either way.", "As the Fermi level rises through the gap, the defect's charge goes from +1 to −1, then −2, then −3. (+1/−1) lies 0.69 eV above the valence-band top and 1.16 eV below the conduction-band bottom. It takes more than one electron at once (negative U), and there the charge 0 lies 0.13 eV higher. (−1/−2) lies 0.81 eV above the valence-band top and 1.03 eV below the conduction-band bottom. (−2/−3) lies 1.19 eV above the valence-band top and 0.66 eV below the conduction-band bottom.", "Counting from the valence-band top, the study from r²SCAN's energies, in the same gap, has (+1/−1) at 0.58 eV; (−1/−2) at 0.60 eV; (−2/−3) at 1.16 eV.", "At a charge of −3, its 4 nearest As (at first 2.46 Å away) move about 0.2 Å inwards. At a charge of −2, with one unpaired electron and 44% of the atoms' spin on one As, its 4 nearest As (at first 2.46 Å away) move by up to 0.3 Å inwards. At a charge of −1, with two unpaired electrons and 55% of the atoms' spin on two As, its 4 nearest As (at first 2.46 Å away) move by up to 0.3 Å inwards. At a charge of +1, one As atom nearby moves 2.4 Å, into the empty site, and then has 3 As at 2.48 Å.", "The defect's own relaxation in HSE06 gained 0.01 eV at +1, 0.00 eV at 0, 0.01 eV at −1, 0.01 eV at −2 and 0.01 eV at −3.", "At a charge of −1 the defect can capture an electron from the conduction-band bottom, which frees 1.03 eV. The atoms then move, by 2.8 amu^½ Å in mass-weighted distance, and give 0.20 eV to phonons, so the emission peaks at 0.83 eV. Of that relaxation, 0.05 eV is the correction for the cell's size, mostly for the ions' polarisation beyond it. The motion and its forces are only those within the cell. By the forces that set off that motion, the phonons' mean energy is 26 meV. That makes the band 0.17 eV wide at half its height in the cold, and 0.25 eV at 300 K. The classical barrier to capture and the Huang–Rhys factor are too sensitive to the small forces that were left on the initial structure to be given. Any error in HSE06's gap passes into these energies. Stiff modes rule the phonons' mean energy, so a Huang–Rhys factor made from it would be a lower bound. In our one test, HSE06 put the emission of C in GaN 0.6 eV too low.", "No charge more positive than +1 was calculated, though one was stable low in the gap for most such vacancies that we took further, so a level may be missing. Each charge's spin was chosen at a k-point that splits degenerate levels, and in PBEsol unless another came close there, so a higher one may be the true one. At a charge of +1 it has in effect become As on Ga's site beside a vacancy of As. No barrier to that change was calculated, so a plain vacancy may persist, with other levels. Only the nearest neighbours are listed, so longer bonds may be left out.", "Another form of this crystal is 1 meV per atom lower, so this one may be unstable to a distortion that this supercell can't hold."]}, "run_times": {"this_property": ["Our DFT code, r²SCAN single point (4 atoms, 96 k-points): 5 s on 4 vCPUs (AMD EPYC).", "Our DFT code, HSE06 single point with band energies (4 atoms, 245 k-points, bands at 2 k-points): 21 s on 16 vCPUs (AMD EPYC).", "Our DFT code, r²SCAN single point with band energies (4 atoms, 245 k-points, bands at 4 k-points): 5 s on 4 vCPUs (AMD EPYC).", "Our DFT code, r²SCAN DFPT Γ-point phonons, permittivity and Born charges with their ground state (4 atoms, 150 k-points, 968-point k-mesh for the density and further k-points of its own for the field's response): 52 s on 4 vCPUs (AMD EPYC).", "pydefect, finite-size charge corrections, 37 runs: 2 to 3 s each on 4 vCPUs, summing to 92 s.", "Its runs, timed or not, include those on the perfect crystal, and the semilocal search for the defect's structures."]}}